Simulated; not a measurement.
{"material": "amorphous Hf₃₁Al₃₀Ti₂₁Y₁₈ oxide", "nominal_atomic_percent": {"Al": 10.87, "Hf": 11.23, "O": 63.77, "Ti": 7.61, "Y": 6.52}, "how_its_cells_were_made": "The learned potential PET-MAD-S 1.6 cooled 6 melts of about 100 atoms (starting temperature 4000 to 4500 K) at 89 to 98 K/ps, with its pressure corrected to DFT's, to 45% of their starting temperature, and then to 300 K in a few ps. VASP, in r²SCAN+rVV10 without spin, then relaxed each glass's atoms and volume at 0 K. Springs kept the hot anions from pairing. So fast a quench leaves more disorder than a real glass has, and the composition may really crystallise or unmix.", "cell": "Number 2 of 6. One cell's values scatter about the glass's.", "atoms_in_the_cell": {"Al": 11, "Hf": 12, "O": 65, "Ti": 7, "Y": 7}, "structure": {"method": "A learned potential's quench, last relaxed in r²SCAN+rVV10 by our DFT code.", "cubic_cell_side_angstrom": 10.593, "positions_angstrom": {"Al": [[0.36, 2.87, 3.18], [9.61, 2.61, 10.38], [4.74, 2.0, 2.03], [9.97, 3.84, 6.57], [8.53, 9.78, 6.73], [5.99, 5.62, 3.13], [0.65, 8.76, 5.26], [4.41, 2.97, 5.21], [9.87, 8.61, 9.57], [6.59, 0.05, 3.6], [0.73, 5.79, 4.35]], "Hf": [[0.39, 5.68, 10.44], [9.89, 6.65, 7.39], [9.44, 0.15, 2.65], [7.32, 1.92, 7.28], [2.72, 4.19, 2.48], [8.33, 7.71, 4.35], [7.69, 5.12, 9.51], [0.56, 8.09, 1.83], [3.01, 4.84, 7.99], [1.52, 1.39, 5.39], [5.11, 3.18, 9.85], [7.3, 8.22, 1.26]], "O": [[6.57, 3.67, 8.19], [9.44, 4.3, 0.19], [0.53, 4.71, 2.95], [0.26, 5.27, 5.99], [5.27, 8.44, 1.63], [7.33, 6.73, 2.66], [3.87, 3.17, 0.94], [4.16, 3.03, 3.48], [3.61, 0.53, 1.87], [0.84, 7.96, 6.82], [6.29, 1.8, 2.93], [2.07, 5.49, 0.92], [9.07, 4.72, 7.82], [3.27, 6.69, 7.1], [1.77, 3.06, 4.31], [9.2, 0.73, 7.24], [4.22, 8.09, 9.42], [0.53, 2.22, 9.59], [8.14, 0.83, 4.16], [9.5, 9.18, 5.34], [9.39, 1.36, 1.02], [4.2, 5.12, 9.49], [6.93, 0.01, 6.58], [9.21, 8.69, 2.77], [8.35, 6.76, 6.13], [3.46, 1.74, 6.03], [8.47, 3.19, 5.86], [4.1, 4.44, 6.22], [0.66, 10.08, 1.87], [1.36, 2.7, 1.72], [6.8, 6.83, 10.47], [2.57, 5.69, 4.25], [1.8, 9.99, 4.8], [1.64, 0.35, 7.27], [9.39, 6.67, 9.39], [6.6, 4.1, 0.19], [0.74, 7.56, 3.95], [4.14, 8.14, 5.01], [7.18, 4.34, 3.26], [8.39, 2.09, 9.2], [9.03, 8.62, 7.97], [0.8, 7.79, 10.32], [0.28, 10.12, 9.29], [8.89, 9.15, 0.29], [5.68, 5.99, 4.82], [7.29, 10.23, 1.98], [6.13, 8.27, 7.1], [9.2, 3.17, 3.05], [3.33, 2.86, 8.53], [4.06, 9.94, 7.11], [1.17, 5.43, 8.6], [6.59, 6.14, 8.17], [0.48, 2.51, 6.78], [9.34, 5.88, 4.05], [4.5, 5.49, 2.3], [2.57, 8.14, 1.75], [6.84, 8.97, 4.43], [5.0, 10.59, 4.38], [3.05, 0.19, 9.46], [0.1, 1.21, 3.85], [5.63, 1.42, 0.39], [6.52, 9.34, 9.84], [9.86, 6.46, 1.48], [5.49, 1.41, 8.35], [6.16, 2.74, 5.54]], "Ti": [[0.19, 1.02, 8.19], [5.35, 9.41, 5.89], [6.0, 7.8, 8.82], [3.73, 1.12, 7.86], [7.55, 2.65, 4.02], [9.03, 5.05, 2.55], [3.87, 6.31, 5.39]], "Y": [[6.9, 4.98, 6.37], [3.4, 9.4, 3.34], [1.66, 0.96, 0.55], [3.95, 6.69, 0.64], [4.61, 9.99, 0.18], [2.42, 8.83, 8.15], [7.61, 0.51, 10.51]]}}, "density": {"method": "The volume that VASP's r²SCAN+rVV10 gave after the learned potential's quench.", "known_error": "It was 4% from the measured density (root mean square) in 45 oxide glasses and dense films.", "g_per_cm3": 6.2}, "thermal_conductivity": {"method": "Calculated by the harmonic theory of Allen and Feldman, in r²SCAN+rVV10 without spin, by our plane-wave PAW DFT code. That relaxed the cell's atoms again at its volume, to 0.003 eV/Å, and found its force constants by perturbation theory, at 500 eV and Γ. They were interpolated to 4×4×4 wavevectors, with the long-ranged forces of the Born charges. A mode's diffusivity sums its couplings to the others by the heat flux, and we gave that sum's delta function a Gaussian's standard deviation of 1.2 meV, which is four spacings of the lower half of the modes. The modes have Bose–Einstein statistics, and the structure is frozen at every temperature. Anharmonicity, the long free paths of sound waves, any electrons' heat and a film's interfaces are left out.", "known_error": "It usually reads low, and it failed its check on films. For about 55 bulk oxide glasses at room temperature, it gave a median 0.8 of the measured value, and 0.65 to 1.1 for eight in ten. About a quarter of those were measured as diffusivities, which we multiplied by our own heat capacities. For 19 oxide and nitride films the median was 0.8 too, but that range was 0.5 to 1.6, and it predicted the changes between one laboratory's films no better than assuming none. In–Zn and In–Ga–Zn oxides read 0.45 to 0.75, and no oxide of Hf or Zr could be checked. Other temperatures are nearly unchecked, and the cold values can be much lower still, as Si₃N₄'s was at 100 K.", "at_300_k_w_per_m_k": 0.946, "along_x_y_and_z_at_300_k_w_per_m_k": [0.88, 1.03, 0.928], "by_temperature_w_per_m_k": {"100 K": 0.41, "150 K": 0.605, "200 K": 0.756, "250 K": 0.866, "300 K": 0.946, "400 K": 1.05, "500 K": 1.1, "600 K": 1.14}}, "dielectric_response": {"method": "Perturbation theory in r²SCAN+rVV10 by our DFT code, on a shifted 2×2×2 mesh, with the ions' part from the harmonic modes at Γ. One soft mode can dominate that part in a cell.", "known_error": "These weren't themselves checked against measurements. In 356 oxide cells both constants were a median 2% above those of a method in VASP, whose static constant erred by about 25% against measured oxides. That one was 1.6 to 1.8 times too high for five of nine films with much La or Zr, and only 0.4 to 0.6 of the four highest measured constants, those of Nb₂O₅, SrTa₂O₆, LaLuO₃ and a bismuth borate.", "electronic_dielectric_constant": 4.2, "static_dielectric_constant": 19.5, "mean_born_charges_e": {"Al": 2.96, "Hf": 4.95, "O": -2.35, "Ti": 4.79, "Y": 3.87}}, "run_times": ["r²SCAN+rVV10 relaxation, perturbation theory with a field and Allen–Feldman sums in our DFT code (102 atoms): 722 s on 16 vCPUs (AMD EPYC)."]}